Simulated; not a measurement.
{"formula": "RbSm2CuSe4", "space_group": "Cmcm", "property": "phonon spectrum", "method": {"name": "harmonic phonons by finite displacements in r²SCAN+rVV10", "program": "Our DFT code for the forces and phonopy 4.13 for the interpolation, with our own scripts for the force constants and sums", "known_error": "In our tests of r²SCAN on insulators without moments, the highest optical frequency at Γ, without any longitudinal shift, was typically 1.3% from the measured one (91 crystals) and the entropy at 298 K 1.2% (62), with nine in ten within about 6 and 4%, but one soft polar mode was 30% too low."}, "notes": ["The force constants are from frozen waves at 6 distinct wavevectors, on a superlattice that is at least 8 Å across.", "The LO–TO splitting is from Born charges and ε∞ found by perturbation theory in our DFT code with r²SCAN.", "The optical frequencies at Γ are without the shift of the longitudinal modes.", "On a superlattice under 10 Å across the displacements may be off by 5% or more, since it has few of the long waves on which they rest.", "The sums over the modes are given whether or not the crystal survives to each temperature, and leave out anharmonicity and thermal expansion.", "The sums also lack the part of the 4f electrons that are held in the core.", "An instability between the calculated wavevectors could be missed, as could a weak one to a uniform strain.", "The Debye temperature is that of a Debye spectrum with the same mean frequency, and can lie far from the usual one, which rests on the sound waves.", "The dispersion's lines are in the reciprocal axes of the conventional cell, and run from Γ up to the wave that doubles the primitive cell. A point with * is interpolated, which is least sure for the lowest branches, and can make a real mode imaginary. At ζ = 0 the longitudinal modes have their shift for that direction. On a superlattice under 10 Å across, a low mode with * can be off by half or more, as one was in our test of HfVGe.", "Wavevectors q are in the reciprocal axes of the conventional cell. After ≡ comes the shortest equivalent one.", "Our tests of these vibrations against measurement had no crystal with a partly filled 4f shell in the core.", "The remaining notes are on the crystal's structure and ground state.", "Sm is calculated as trivalent, with its 4f electrons held in the core, so their moment and levels are left out. Its PAW file is pslibrary's, regenerated with an added f projector that was set by agreement with VASP.", "Sm's empty 4f level may really lie below the conduction band, and narrow the gap.", "r²SCAN+rVV10 puts Cu's and Ag's filled d levels too high, so such a compound's gap is typically 0.6 to 1.1 eV too narrow, and can close."], "values": {"has_imaginary_modes": false, "highest_frequency_cm-1": 216, "optical_frequencies_at_gamma_cm-1": [28, 39, 49, 61, 62, 64, 66, 68, 68, 72, 73, 77, 80, 91, 91, 98, 98, 100, 106, 109, 110, 116, 121, 127, 128, 140, 142, 144, 146, 152, 157, 158, 166, 166, 170, 170, 171, 172, 173, 180, 188, 190, 200, 200, 209], "highest_longitudinal_frequency_at_gamma_cm-1": 216, "frequencies_at_zone_boundary_cm-1": {"q = (0, 0, 1/2)": [20, 20, 24, 24, 43, 43, 57, 57, 62, 62, 68, 68, 76, 76, 82, 82, 91, 91, 93, 93, 104, 104, 115, 115, 116, 116, 127, 127, 141, 141, 145, 145, 157, 157, 160, 160, 170, 170, 171, 171, 177, 177, 189, 189, 200, 200, 212, 212], "q = (1, 0, 0) ≡ (0, 1, 0)": [32, 42, 49, 50, 52, 52, 56, 56, 57, 59, 59, 60, 63, 71, 77, 84, 88, 89, 91, 97, 101, 102, 109, 109, 114, 122, 128, 128, 140, 141, 144, 144, 158, 160, 163, 166, 166, 170, 171, 172, 174, 184, 188, 189, 194, 197, 209, 212], "q = (1, 0, 1/2) ≡ (0, 1, 1/2)": [34, 34, 50, 50, 50, 50, 55, 55, 60, 60, 64, 64, 69, 69, 82, 82, 89, 89, 93, 93, 97, 97, 107, 107, 122, 122, 128, 128, 140, 140, 144, 144, 160, 160, 162, 162, 171, 171, 174, 174, 175, 175, 189, 189, 198, 198, 209, 209], "q = (1/2, 1/2, 0)": [60, 61, 62, 62, 63, 64, 66, 71, 74, 76, 76, 78, 80, 81, 92, 94, 95, 98, 99, 102, 103, 106, 111, 113, 114, 129, 143, 145, 146, 147, 152, 155, 155, 160, 162, 164, 166, 168, 173, 174, 177, 177, 179, 179, 190, 191, 193, 195], "q = (1/2, 1/2, 1/2)": [61, 61, 62, 62, 65, 65, 67, 67, 74, 74, 79, 79, 85, 85, 88, 88, 95, 95, 98, 98, 106, 106, 112, 112, 123, 123, 144, 144, 146, 146, 153, 153, 158, 158, 162, 162, 167, 167, 173, 173, 174, 174, 185, 185, 188, 188, 193, 193]}, "dispersion_cm-1": {"(ζ, 0, 0)": {"ζ = 0": [0, 0, 0, 28, 39, 49, 61, 62, 64, 66, 68, 68, 72, 73, 77, 80, 91, 91, 98, 98, 100, 106, 109, 110, 116, 121, 127, 137, 140, 144, 146, 152, 157, 158, 166, 167, 168, 170, 171, 172, 173, 180, 188, 190, 200, 200, 200, 209], "ζ = 1/2*": [61, 61, 62, 63, 64, 66, 68, 68, 74, 74, 76, 78, 80, 80, 91, 93, 94, 95, 102, 103, 104, 104, 108, 115, 124, 124, 143, 145, 147, 148, 149, 154, 156, 159, 163, 163, 164, 170, 173, 174, 177, 177, 178, 181, 190, 191, 192, 196], "ζ = 1": [32, 42, 49, 50, 52, 52, 56, 56, 57, 59, 59, 60, 63, 71, 77, 84, 88, 89, 91, 97, 101, 102, 109, 109, 114, 122, 128, 128, 140, 141, 144, 144, 158, 160, 163, 166, 166, 170, 171, 172, 174, 184, 188, 189, 194, 197, 209, 212]}, "(0, ζ, 0)": {"ζ = 0": [0, 0, 0, 28, 39, 49, 61, 61, 64, 67, 68, 68, 72, 73, 77, 80, 91, 91, 98, 98, 100, 106, 109, 110, 121, 123, 127, 127, 140, 142, 144, 146, 152, 157, 166, 167, 170, 170, 171, 172, 172, 180, 188, 190, 200, 200, 201, 215], "ζ = 1/2*": [21, 29, 38, 39, 45, 51, 51, 58, 59, 64, 65, 66, 66, 76, 77, 88, 89, 90, 91, 97, 102, 104, 109, 111, 115, 124, 127, 128, 140, 141, 144, 145, 155, 158, 165, 166, 168, 170, 170, 171, 171, 186, 188, 190, 197, 198, 206, 213], "ζ = 1": [32, 42, 49, 50, 52, 52, 56, 56, 57, 59, 59, 60, 63, 71, 77, 84, 88, 89, 91, 97, 101, 102, 109, 109, 114, 122, 128, 128, 140, 141, 144, 144, 158, 160, 163, 166, 166, 170, 171, 172, 174, 184, 188, 189, 194, 197, 209, 212]}, "(0, 0, ζ)": {"ζ = 0": [0, 0, 0, 30, 39, 49, 61, 61, 64, 66, 68, 68, 73, 76, 77, 80, 91, 91, 98, 98, 100, 109, 109, 110, 116, 121, 127, 127, 140, 142, 144, 146, 155, 157, 158, 166, 170, 170, 171, 172, 173, 180, 188, 190, 200, 200, 209, 216], "ζ = 1/4*": [10, 12, 22, 28, 34, 52, 59, 60, 61, 64, 68, 68, 72, 77, 79, 83, 91, 91, 93, 96, 103, 105, 111, 113, 116, 120, 127, 127, 140, 141, 144, 146, 156, 158, 158, 164, 170, 170, 171, 172, 174, 179, 188, 190, 200, 200, 210, 215], "ζ = 1/2": [20, 20, 24, 24, 43, 43, 57, 57, 62, 62, 68, 68, 76, 76, 82, 82, 91, 91, 93, 93, 104, 104, 115, 115, 116, 116, 127, 127, 141, 141, 145, 145, 157, 157, 160, 160, 170, 170, 171, 171, 177, 177, 189, 189, 200, 200, 212, 212]}}, "density_of_states": {"bin_width_cm-1": 20, "percent_of_modes": [0, 2, 7, 18, 13, 12, 3, 15, 16, 10, 2]}, "mean_frequency_cm-1": 121, "mean_frequency_by_element_cm-1": {"Rb": 86, "Sm": 105, "Cu": 113, "Se": 139}, "debye_temperature_of_the_mean_frequency_K": 232, "widest_gap_cm-1": 0, "zero_point_energy_meV_per_atom": 22.5, "vibrational_free_energy_meV_per_atom": {"50 K": 21, "100 K": 15, "200 K": -10, "298 K": -48, "600 K": -206, "1000 K": -476}, "vibrational_entropy_J_per_K_mol_atoms": {"50 K": 6.1, "100 K": 16.7, "200 K": 31.7, "298 K": 41.2, "600 K": 58.3, "1000 K": 71.0}, "isochoric_heat_capacity_J_per_K_mol_atoms": {"50 K": 11.0, "100 K": 19.2, "200 K": 23.2, "298 K": 24.1, "600 K": 24.7, "1000 K": 24.9}, "isochoric_specific_heat_at_298_K_J_per_g_K": 0.252, "mean_on_site_force_constant_N_per_m": {"Rb": 41, "Sm": 114, "Cu": 55, "Se": 101}, "rms_displacement_along_one_axis_at_298_K_Å": {"Rb": 0.126, "Sm": 0.092, "Cu": 0.122, "Se": 0.099}, "rms_displacement_along_one_axis_at_0_K_Å": {"Rb": 0.051, "Sm": 0.036, "Cu": 0.052, "Se": 0.043}, "rms_displacement_by_axis_at_298_K_Å": {"Rb": {"a": 0.111, "b": 0.114, "c": 0.15}, "Sm": {"a": 0.085, "b": 0.096, "c": 0.095}, "Cu": {"a": 0.129, "b": 0.122, "c": 0.114}, "Se": {"a": 0.09, "b": 0.1, "c": 0.106}}}, "structure": {"cell": {"a": 4.165, "b": 14.339, "c": 14.424}, "sites": [["Rb", "4c", 0, 0.1086, 0.25], ["Sm", "8f", 0, 0.3652, 0.0628], ["Cu", "4c", 0, 0.838, 0.25], ["Se", "4a", 0, 0, 0], ["Se", "4c", 0, 0.43, 0.25], ["Se", "8f", 0, 0.2638, 0.6132]], "relaxed_in": "r²SCAN+rVV10", "starting_structure": "a measured one from the Crystallography Open Database"}, "ground_state": {"method": "r²SCAN+rVV10", "program": "our DFT code", "energy_above_hull_meV_per_atom": 0, "magnetic_order_without_4f_moments": "none"}, "notes_on_the_results": {"notes": ["The zone's boundary is listed only where a wave doubles the cell. The softest mode there has 42% of its kinetic energy on Sm and 41% on Se, and moves the atoms mostly along b.", "The spectrum has no gap wider than 6 cm⁻¹."]}, "run_times": {"this_property": ["Our DFT code, r²SCAN+rVV10 single point, 71 runs: from 30 s (16 atoms, 128 k-points) to 2.6 min (32 atoms, 64 k-points) on 16 vCPUs (AMD EPYC), summing to 1.8 h.", "Our DFT code, r²SCAN DFPT permittivity and Born charges with their ground state (16 atoms, 80 k-points, 384-point k-mesh for the field's response in a reduced basis): 12 min on 16 vCPUs (AMD EPYC).", "phonopy, phonon spectrum and thermal properties from given force constants (16 atoms): 4 s on 4 vCPUs (AMD EPYC).", "phonopy, phonon density of states from given force constants (16 atoms): 2 s on 4 vCPUs (AMD EPYC).", "phonopy, phonon dispersion from given force constants (16 atoms): 2 s on 4 vCPUs (AMD EPYC).", "Together these used 32 vCPU-hours."]}}